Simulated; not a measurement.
{"formula": "MgCrPd14", "space_group": "P4/mmm", "property": "magnetic moments under pressure", "method": {"name": "r²SCAN, from cells of slightly less and more volume with the shape and atoms relaxed, at 0 K", "program": "dft", "known_error": "In our tests of r²SCAN on three strongly magnetic metals, the net moment's fall with pressure was within 12% of the measured one in two of them, but three times too small in YFe₂, and in 29 crystals whose d ln m/d ln V was 1 or more, another meta-GGA found no magnetic order in half, and typically differed by a factor of two in the rest."}, "notes": ["The remaining notes are on the crystal's structure and ground state.", "r²SCAN puts the magnetic metals Cr, Fe and Co too low in energy beside many of their compounds, so one that has been made can seem unstable, most of all where that element is among its competing phases.", "r²SCAN can give a metal moments that are too large, or that the real one lacks, and can choose the wrong order."], "structure": {"cell": {"a": 5.514, "c": 7.846}, "sites": [["Mg", "1a", 0, 0, 0], ["Cr", "1c", 0.5, 0.5, 0], ["Pd", "1b", 0, 0, 0.5], ["Pd", "1d", 0.5, 0.5, 0.5], ["Pd", "2e", 0, 0.5, 0.5], ["Pd", "2f", 0, 0.5, 0], ["Pd", "8r", 0.2514, 0.2514, 0.2466]], "relaxed_in": "r²SCAN", "starting_structure": "a calculated one from the Alexandria database"}, "values": {"log_moment_slope_with_log_volume": 2.93, "hydrostatic_bulk_modulus_GPa": 169}, "ground_state": {"method": "r²SCAN", "program": "dft", "energy_above_hull_meV_per_atom": 11, "magnetic_order": "ferromagnetic"}, "notes_on_the_results": {"notes": ["With 2% less and more volume (steps of 0.02 in ln V), and the shape and atoms relaxed, in the same magnetic order, the pressure changes by +3.56 and −3.19 GPa, which is a bulk modulus of 169 GPa. Each 1% of volume changes a by 0.34% and c by 0.33%.", "The integral of the spin density's size, which is 0.32 μB per atom, changes by −5.24% when squeezed and by +6.47% when stretched, so d ln m/d ln V is 2.93. The net moment changes by +0.182 and −0.231 μB per formula unit."]}, "run_times": {"this_property": ["r²SCAN relaxation in a fixed cell, 7 runs (16 atoms, 392 k-points, spin-polarised): from 22 s (1 step) to 56 s (3 steps) on 16 vCPUs, summing to 5.0 min."]}}